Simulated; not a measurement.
{"film": "amorphous In–Ga–Zn oxide (In:Ga:Zn = 1:1:4)", "defect": "two H in an oxygen vacancy", "method": "Plane-wave PAW DFT in VASP 6.6.1, with the potentials In_d, Ga_d_GW, Zn, O and H, at 450 eV, in a periodic amorphous cell of about 72 metal atoms, made self-consistent at the one k-point (¼, ¼, ¼). Each run begins with a rough one in PBEsol, which in a charged cell gives a BRMIX warning, as it starts from neutral atoms. Every run is a single point at a structure that r²SCAN relaxed in our DFT code, in a cell that a learned potential had quenched. A defect's structure is a minimum from a search about one site. It needn't be the lowest there, nor its charge the stable one. The cell has one defect for about 100 O, and a uniform background cancels any charge. Its O are matched to the perfect film's by the least movement, which also names any vacant site, and a distance from the defect is from the nearest of that site and its H. r²SCAN and LAK are meta-GGAs, and HSE06 is a screened hybrid. A quadrupole coupling, as NMR sees it, is C_Q = eQV_zz/h, where V_zz is the largest principal value in size of the electric field gradient at the nucleus, with the atoms at rest and no spin. η is that tensor's asymmetry, from 0 to 1, and near 1 the sign of C_Q means little. Q is 2.85783 for ²H, −25.58 for ¹⁷O, 772 for ¹¹⁵In, 107 for ⁷¹Ga and 122 for ⁶⁷Zn, in mb (Pyykkö, Mol. Phys. 116, 1328, 2018), the last good to 8%. The cores are frozen, so their polarisation is left out. The atoms described are any H, any hydroxyl's O, the nearest metal to any H on metal and, where electrons are trapped, the nearby metal or pair of metals whose spheres gain most s electrons in r²SCAN. Beside an H, those must also match the metals that hold the electrons in our DFT code. If that leaves no O or no metal, the most changed one is added, which is that within 4 Å whose 1s level the defect moves most, up or down. In, Ga and Zn count as bonded to O within 2.65, 2.35 and 2.5 Å, and to H within 2.45, 2.2 and 2.25, and H to O within 1.3.", "film's_making": "The film is modelled by 6 cubic, periodic and stoichiometric cells of 156 atoms, with no surface and no hydrogen of their own. A learned potential cooled each from a melt, at 10 K/ps from 1,900 to 700 K, at no pressure. 2 more of this film's cells were dropped for beginning to crystallise. r²SCAN relaxed the cells to zero pressure, though a cube keeps a shear stress of about 1 GPa, and aged them: it put a vacancy (neutral, and +2) or a proton at each O, or a hydride beside each metal atom, relaxed, undid that and relaxed again, and kept any form that was over 0.04 eV lower with no O–O or metal–metal bond. A wider search can still find lower ones. A sputtered or ALD film isn't made so, and its structure may differ.", "known_errors": "Against PySCF's r²SCAN with all electrons in 11 small molecules, the gradients at In, Ga and Zn were on average 10 to 12% too small with the usual potentials, and 2 to 4% with semicore ones, which free the next s and p shells. With either they were about 4% too small at O, and 3% too large at H. In four cells of amorphous InGaZnO₄, semicore potentials raised In's by 10%, Ga's by 9% and Zn's by 4%. No value here is corrected for that. In five defects' cells with the usual potentials, a cutoff of 600 eV or four k-points moved an element's in r²SCAN by under 1% on average. No larger cell was tried, and no second code has repeated a film.", "lab_check": "Against seven measured couplings of Zn, Ga and O in crystalline oxides and hydroxides, r²SCAN's median miss was 20%, which misses our bar of 15%, LAK's 20% and HSE06's 18%. r²SCAN's were 20 to 26% too small at three Ga, 43% at the one Zn, and up to 17% too large at three O. With semicore potentials, which we tried afterwards, its median miss was 18%. We found none at In or H, or in a film.", "series": "Quadrupole couplings: pairs of H in oxygen vacancies in amorphous In–Ga–Zn oxide (In:Ga:Zn = 1:1:4)", "cell": {"name": "cell 3, site 145", "atoms_with_no_defect": "In12 Ga12 Zn48 O84", "side_Å": 12.46, "film's_density_g/cm³": 5.7}, "charge": "0", "hydrogen_is": "two H on metals", "metals_about_the_vacant_site_in_the_perfect_film": "GaZn2", "atoms_within_4_Å_of_the_defect_or_described_below,_by_their_numbers_in_this_cell,_xyz_in_Å": "the vacant site: -0.29 -0.23 -0.02; H 155: 0.00 0.00 0.00; H 156: -1.60 -1.32 -1.43; Zn 68: 0.48 0.60 -1.48; Zn 27: 0.39 0.71 1.51; Ga 12: -2.64 -0.57 -0.26; Zn 63: -1.74 -0.48 -2.93; Zn 49: -1.43 -3.26 -1.21; O 116: -4.28 -1.13 -0.80; O 86: -2.62 1.20 -0.61; O 134: -1.08 -3.42 0.55; O 77: -2.63 -1.21 1.46; O 112: -1.26 1.72 2.02; O 103: -1.85 -1.78 -4.36; O 73: 2.01 1.74 -1.38; O 89: 1.89 1.81 1.46; O 98: -0.05 -3.65 -2.50; O 95: -2.97 -3.92 -2.17; O 106: -0.57 1.06 -3.15; O 141: 1.51 -0.64 -2.71; O 92: 0.12 -0.42 3.18; Ga 18: -1.98 2.53 0.53; Zn 48: -1.91 -0.01 2.86; O 140: -3.32 0.51 -3.64; In 1: -4.79 -2.90 -1.84; Zn 66: 1.56 -2.54 -2.68; O 117: -0.79 3.59 -0.37; O 111: 3.78 -0.37 -0.07; Zn 69: -4.01 1.55 -2.12; Zn 52: 3.26 0.14 -1.97; In 6: -1.13 -3.81 -4.30; Zn 46: 1.67 -1.63 3.05; O 153: 1.96 -2.90 1.63; Zn 38: -3.77 -1.21 -4.63; Zn 58: 3.21 -2.14 0.34; Zn 35: 3.52 0.74 1.63; Ga 19: 2.83 2.80 -0.05", "nuclei": [{"nucleus": "²H of atom 155", "is": "an H on metal", "neighbours_(and_how_many_O_each_metal_has)": "Zn at 1.67 Å (3 O), Zn at 1.71 Å (3 O); nearest O at 2.94 and 2.95 Å", "C_Q_MHz": {"r²SCAN": 0.058, "LAK": 0.06, "HSE06": 0.061}, "η": {"r²SCAN": 0.42, "LAK": 0.43, "HSE06": 0.42}}, {"nucleus": "²H of atom 156", "is": "an H on metal", "neighbours_(and_how_many_O_each_metal_has)": "Ga at 1.73 Å (3 O), Zn at 1.73 Å (3 O), Zn at 1.96 Å (3 O); nearest O at 2.75 and 2.84 Å", "C_Q_MHz": {"r²SCAN": -0.044, "LAK": -0.045, "HSE06": -0.046}, "η": {"r²SCAN": 0.59, "LAK": 0.59, "HSE06": 0.57}}, {"nucleus": "¹⁷O of atom 116", "is": "the most changed O within 4 Å", "neighbours_(and_how_many_O_each_metal_has)": "Ga at 1.81 Å (3 O), Zn at 1.99 Å (5 O), In at 2.12 Å (5 O)", "from_the_defect_Å": 2.75, "in_the_perfect_film": "Ga at 1.84 Å (4 O), Zn at 1.94 Å (4 O), Zn at 2.00 Å (4 O), In at 2.41 Å (5 O)", "moved_from_there_Å": 1.85, "in_the_perfect_film_in_r²SCAN": {"C_Q_MHz": 1.51, "η": 0.42}, "C_Q_MHz": {"r²SCAN": -3.15, "LAK": -3.01, "HSE06": -3.33}, "η": {"r²SCAN": 0.89, "LAK": 0.89, "HSE06": 0.85}}, {"nucleus": "⁶⁷Zn of atom 68", "is": "the nearest metal to an H on metal", "neighbours": "O at 1.91, 2.02 and 2.03 Å; H at 1.67 Å; nearest metal Zn at 2.86 Å", "from_the_defect_Å": 1.67, "in_the_perfect_film": "O at 1.90, 1.93, 2.01 and 2.03 Å; nearest metal Zn at 2.84 Å", "moved_from_there_Å": 0.14, "in_the_perfect_film_in_r²SCAN": {"C_Q_MHz": 19.5, "η": 0.63}, "C_Q_MHz": {"r²SCAN": 17.1, "LAK": 17.5, "HSE06": 17.5}, "η": {"r²SCAN": 0.04, "LAK": 0.03, "HSE06": 0.05}}, {"nucleus": "⁷¹Ga of atom 12", "is": "the nearest metal to an H on metal", "neighbours": "O at 1.81, 1.81 and 1.84 Å; H at 1.73 Å; nearest metal Zn at 2.72 Å", "from_the_defect_Å": 1.73, "in_the_perfect_film": "O at 1.82, 1.84, 1.84 and 1.86 Å; nearest metal Zn at 2.93 Å", "moved_from_there_Å": 0.6, "in_the_perfect_film_in_r²SCAN": {"C_Q_MHz": 6.4, "η": 0.6}, "C_Q_MHz": {"r²SCAN": 18.6, "LAK": 18.4, "HSE06": 19.7}, "η": {"r²SCAN": 0.61, "LAK": 0.61, "HSE06": 0.59}}], "other_atoms_within_4_Å": {"columns": "the atom (and its neighbours), its distance from the defect in Å, C_Q in MHz in the perfect film in r²SCAN, the same here in r²SCAN, LAK and HSE06, and η here in r²SCAN", "rows": ["Zn 27 (3 O and 1 H, was 4 O) 1.71 -19.8 -19.4 -19.6 -20.0 0.56", "Zn 63 (3 O and 1 H, was 4 O) 1.73 -15.2 -15.7 -15.9 -16.2 0.72", "Zn 49 (3 O and 1 H, was 4 O) 1.96 25.2 40.5 41.0 41.2 0.69", "O 86 (Ga2Zn) 2.80 4.86 4.81 4.43 5.03 0.57", "O 134 (InZn2) 2.93 3.56 4.36 3.89 4.60 0.82", "O 77 (InGaZn2) 2.94 3.61 -3.61 -3.44 -3.78 0.88", "O 112 (GaZn3) 2.94 -2.65 -2.36 -2.26 -2.49 0.97", "O 103 (InZn3) 2.98 2.20 2.00 1.87 2.07 0.06", "O 73 (InGaZn2) 2.99 -2.87 -2.52 -2.38 -2.59 0.18", "O 89 (GaZn3) 3.00 2.44 2.32 2.22 2.37 0.61", "O 98 (InZn3) 3.00 1.48 1.61 1.52 1.68 0.31", "O 95 (InGaZn, was In2GaZn) 3.04 3.20 4.29 4.03 4.47 0.18", "O 106 (Zn4) 3.11 -2.00 -2.28 -2.21 -2.31 0.92", "O 141 (Zn4) 3.17 1.98 1.59 1.54 1.62 0.15", "O 92 (Zn4) 3.21 3.31 3.80 3.61 3.92 0.52", "Ga 18 (4 O) 3.26 -9.1 -8.5 -8.5 -8.8 0.67", "Zn 48 (4 O) 3.31 -18.6 16.4 16.8 16.8 0.79", "O 140 (Zn4) 3.35 -2.88 -1.83 -1.73 -1.86 0.45", "In 1 (5 O) 3.58 329 -233 -231 -245 0.42", "Zn 66 (4 O) 3.62 14.4 13.5 13.8 -13.9 0.99", "O 117 (InGaZn) 3.70 5.18 5.04 4.63 5.28 0.33", "O 111 (Zn4) 3.80 2.68 2.56 -2.42 2.67 0.99", "Zn 69 (4 O) 3.81 11.4 14.7 15.2 15.2 0.46", "Zn 52 (5 O) 3.81 16.6 -16.1 -16.4 -16.4 0.99", "In 6 (5 O, was 6 O) 3.83 -232 227 225 239 0.97", "Zn 46 (4 O) 3.84 17.5 16.2 16.6 16.9 0.84", "O 153 (Zn4) 3.86 2.36 2.35 2.13 2.44 0.93", "Zn 38 (4 O) 3.87 -20.0 22.5 23.0 23.0 0.30", "Zn 58 (4 O) 3.87 -21.8 -21.7 -21.9 -22.6 0.96", "Zn 35 (5 O) 3.95 18.2 16.9 17.4 17.2 0.27", "Ga 19 (5 O) 3.99 -12.9 -11.7 -11.8 -12.2 0.09"]}, "run_times": ["r²SCAN ground state, with core levels and field gradients, in VASP, 2 runs (156 to 157 atoms): 449 to 456 s each on 16 vCPUs (AMD EPYC).", "LAK ground state, with core levels and field gradients, in VASP (157 atoms): 494 s on 16 vCPUs (AMD EPYC).", "HSE06 ground state, with core levels and field gradients, in VASP (157 atoms): 2,002 s on 16 vCPUs (AMD EPYC)."]}